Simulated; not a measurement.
{"formula": "CsCuRhBr6", "space_group": "C2", "property": "relaxed structure and formation energy", "method": {"name": "r²SCAN+rVV10", "program": "dft"}, "notes": ["A learned potential took the relaxation's first steps, and DFT finished it. No distortion of lower symmetry was looked for, except any that an order of spins or orbitals brings, so the crystal may be unstable against one.", "The hull is built from a list of measured and predicted phases of these elements, in the same method. Most of those were relaxed by a learned potential and then loosely by DFT, which in a few left the potential's cell as it was.", "In our tests the cohesive energies of 22 transition metals missed by 0.4 eV per atom on average, and a compound carries its elements' errors in proportion.", "A label such as Br1 counts that element's sites, in the structure's order.", "The formation energy is relative to bcc Cs, fcc Cu, fcc Rh and solid Br₂.", "Our list of phases has no other structure of this formula, so none was compared.", "r²SCAN binds monovalent Cu in halides too weakly against divalent Cu and the metal, by 0.3 to 0.5 eV for each Cu atom in our tests against measurement. So it makes the real CuCl, CuBr and CuI unstable, and halides with less Cu too stable.", "Without a U, the gap in r²SCAN+rVV10 of a compound with moments on an open d shell can be several times too narrow.", "r²SCAN+rVV10 can choose the wrong magnetic order, or give one to a crystal that really has none."], "caution": "Some of these results are doubtful; see the notes after them.", "values": {"formation_energy_eV_per_atom": -0.791, "energy_above_hull_meV_per_atom": 83, "cohesive_energy_eV_per_atom": 2.97, "band_gap_eV": 0.38, "gap_is_direct": false, "least_direct_gap_eV": 0.41, "density_g_per_cm3": 4.32, "volume_Å3_per_atom": 33.25, "magnetic_order": "ferromagnetic", "kind_of_order_is_decided_in_this_method": false, "net_moment_μB_per_formula_unit": 1.0, "dimensions_of_bonding": 3, "is_polar": true, "nearest_neighbours_Å": {"Cu–Br": 2.43, "Rh–Br": 2.47, "Cs–Br": 3.54}, "neighbours": {"Cs": "6 Br (2 at 3.54, 2 at 3.55 and 2 at 3.56 Å)", "Cu": "6 Br (2 at 2.43, 2 at 2.62 and 2 at 2.67 Å) [CuBr₆ octahedron, uneven bonds, angles 79 to 98°]", "Rh": "6 Br (2 at 2.47, 2 at 2.49 and 2 at 2.50 Å) [RhBr₆ octahedron, angles 85 to 95°]", "Br1": "1 Rh at 2.47 Å, 1 Cu at 2.67 Å (Rh–Br–Cu 97°) and 1 Cs at 3.54 Å", "Br2": "1 Cu at 2.43 Å, 1 Rh at 2.50 Å (Cu–Br–Rh 98°) and 1 Cs at 3.55 Å", "Br3": "1 Rh at 2.49 Å, 1 Cu at 2.62 Å (Rh–Br–Cu 93°) and 1 Cs at 3.56 Å"}, "shortest_distances_of_other_pairs_Å": {"Cu–Rh": 3.7}, "lowest_mixture_of_other_formulas": [{"formula": "Cs3Rh2Br9", "space_group": "P6_3/mmc", "share_of_atoms": 0.518, "formation_energy_eV_per_atom": -1.253, "structure_is_from": "Alexandria"}, {"formula": "CuBr2", "space_group": "C2/m", "share_of_atoms": 0.333, "formation_energy_eV_per_atom": -0.422, "structure_is_from": "the Materials Project"}, {"formula": "RhBr3", "space_group": "C2/m", "share_of_atoms": 0.148, "formation_energy_eV_per_atom": -0.563, "structure_is_from": "the Materials Project"}], "energy_above_that_mixture_meV_per_atom": 83}, "structure": {"cell": {"a": 6.423, "b": 11.398, "c": 8.174, "beta": 90.47}, "sites": [["Cs", "2a", 0, 0, 0], ["Cu", "2b", 0, 0.66, 0.5], ["Rh", "2b", 0, 0.3219, 0.5], ["Br", "4c", 0.147, 0.4791, 0.3286], ["Br", "4c", 0.1844, 0.1698, 0.3355], ["Br", "4c", 0.1931, 0.8102, 0.3126]], "relaxed_in": "r²SCAN+rVV10", "before_relaxation": {"source": "a calculated one from the Alexandria database", "space_group": "P312", "cell": {"a": 6.676, "c": 8.269}, "sites": [["Cs", "1a", 0, 0, 0], ["Cu", "1d", "1/3", "2/3", 0.5], ["Rh", "1f", "2/3", "1/3", 0.5], ["Br", "6l", 0.3717, 0.0111, 0.3275]]}}, "notes_on_the_results": {"notes": ["Another state ties with parallel spins, which are shown by convention.", "The lowest orders that were compared lie within 1 meV per magnetic atom of each other, so in this method the crystal would order only below about 10 K, if at all, unless other pairs of spins couple more strongly.", "The crystal's relaxation began in space group P312 with 9 atoms in the primitive cell, and didn't keep that symmetry.", "Through its 6 Br, Cu shares edges with 3 Rh. Through its 6 Br, Rh shares edges with 3 Cu. That count leaves out Cs.", "The magnetic order is undecided, since the lowest states are too close to rank with confidence.", "The starting structure's symmetry leaves electrons in a partly filled degenerate level, so strains that split it were tried too, and led to this state.", "The band gap is indirect, from Γ to a point near k = (0.38, 0, 0.38). Both edges of the gap belong to the minority spin. The least direct gap within one spin lies at a point near k = (0.42, 0, 0.37). Here k is in the reciprocal axes of the conventional cell."], "on_the_method": {"known_error": "On compounds with a large volume per atom in our tests, it missed measured formation enthalpies by 0.06 eV per atom and volumes by 1.7% on average. Its competing phases and elements may have used any of our builds. Put on one zero, their energies agreed within 0.13 meV per atom in nine of ten, but about one magnetic run in fifty ended in another state."}}, "run_times": {"relaxation_and_ground_state": ["The learned potential PET-MAD, first guess at the structure, which DFT may not use (9 atoms): 16 s on 4 vCPUs (AMD EPYC).", "r²SCAN+rVV10 single point, 8 runs (9 atoms): from 14 s (100 k-points, light settings) to 42 s (60 k-points, spin-polarised, light settings) on 4 vCPUs (Intel Xeon), summing to 4.5 min.", "r²SCAN+rVV10 single point, 22 runs (spin-polarised): from 8 s (9 atoms, 81 k-points, light settings) to 33 s (18 atoms, 72 k-points, light settings) on 16 vCPUs (Intel Xeon), summing to 7.0 min.", "r²SCAN+rVV10 relaxation, 3 runs (spin-polarised): from 29 s (9 atoms, 150 k-points, 5 steps) to 90 s (18 atoms, 72 k-points, 7 steps) on 16 vCPUs (Intel Xeon), summing to 2.7 min.", "r²SCAN+rVV10 single point with band energies, 2 runs (9 atoms, 144 k-points, spin-polarised): 21 s (bands at 28 k-points) and 40 s (bands at 151 k-points) on 16 vCPUs (Intel Xeon).", "Together these used 3.2 vCPU-hours."]}}